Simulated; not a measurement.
{"formula": "Y4Pt", "space_group": "I4/m", "property": "a calculation that gave no result", "of": {"calculation": "the spins' linear response", "settings": {"transition": "Néel", "functional": "r2SCAN"}}, "method": {"name": "the spins' linear response, for the crystal as relaxed in r²SCAN", "program": "dft"}, "notes": ["The remaining notes are on the crystal's structure and ground state.", "r²SCAN can give a metal moments that are too large, or that the real one lacks, and can choose the wrong order."], "structure": {"cell": {"a": 8.889, "c": 3.615}, "sites": [["Y", "8h", 0.242, 0.4274, 0], ["Pt", "2a", 0, 0, 0]], "relaxed_in": "r²SCAN", "starting_structure": "a calculated one from the Alexandria database"}, "ground_state": {"method": "r²SCAN", "program": "dft", "energy_above_hull_meV_per_atom": 75, "magnetic_order": "antiferromagnetic"}, "notes_on_the_results": {"notes": ["The calculation in r²SCAN gave no ordering temperature. The response couldn't be completed, as happens where a moment dies on the finer mesh or the state is unstable, so there are no values."]}, "run_times": {"this_calculation": ["r²SCAN single point (10 atoms, 72 k-points, spin-polarised, light settings): 18 s on 4 vCPUs (Intel Xeon).", "r²SCAN single point with exchange couplings, stopped by an error (10 atoms, 324 k-points, spin-polarised): 1.8 min on 16 vCPUs (Intel Xeon).", "Together these used 31 vCPU-minutes."]}}